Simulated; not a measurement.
{"material": "amorphous SiO₂/largely crystalline HfO₂ with an oxide layer of 50% La and 50% Na, at 10.9×10¹⁴ cations/cm²", "family": "thinner and thicker dipole layers between amorphous silica and largely crystalline hafnia", "design": {"dopant": "Na", "codopant": "La", "share": 50, "cations": 12}, "added_cations_1e14_per_cm2": {"La": 5.44, "Na": 5.44}, "method": "Learned potentials made this structure. NEP89 quenched the two films, and PET-MAD relaxed them, and then, with every mass set to 25 u, melted the middle of the stack at 5000 K, held it at 3200 K for 4.5 ps, cooled it to 1400 K in 9 ps and then to 100 K, and relaxed it. r²SCAN at 500 eV (PAW, Γ point, dipole correction) then relaxed it for up to 12 steps, towards 0.12 eV/Å. Atoms tagged 0 stayed where the potentials put them, and those tagged 2 moved as one body. The undoped stacks' and crystalline oxides' values were calculated beforehand in the DFT code, with the same PAW files. A threshold shift is the vacuum step of a blank, which is the same stack with a layer of HfO₂, less this stack's. The blank's layer has as many cations as this one. What HSE06 adds to the blank is taken from a blank with eight. No cell was tested for whether bonds still join the silica to the hafnia.", "check_against_measurements": "At this dose the method failed its check. With La, Al and Y, mean shifts from the blank were 0.37 V off, where predicting no shift gives 0.29, though the three came out in the measured order. From the stack with no layer, which wasn't the check's zero, they were 0.20 V off. The measured values were interpolated or scaled from other doses, and the other elements and quantities are unchecked at this one. Measured with La alone, in other stacks: −55 mV for each 10¹⁴/cm² (Suarez-Segovia et al., IEEE Electron Device Letters), and −0.35 V from a cap of unknown dose (Sato et al., VLSI Symposium 2008). No measured shift was compared for Na.", "limits": "There is no silicon channel, gate metal or fixed charge, and the layer was put at the interface by hand. The potentials have no explicit long-range electrostatics. PET-MAD's energies favour large dipoles more than r²SCAN's do, so it probably exaggerates differences between layers. The slab's free faces can set its gap. The melt's height is fixed by an assumed volume for each oxide, which the added thickness mostly repeats.", "note": "This is one small glass. Its step scatters from glass to glass by 0.6 to 1.2 V, depending on the layer, so only the mean of many is a prediction. A state's shares are as the DFT code divides it among the atoms, and another division would give other shares.", "zero_of_the_shifts": "The blank only adds HfO₂ to HfO₂, which should shift nothing, yet its vacuum step lies 0.41 ± 0.05 V from that of the stack with no layer, for an unknown cause. So the zero of these shifts is unsure by about that much, and those from the blank were mostly more negative than the measured ones.", "threshold_shift_of_all_cells_V": {"mean": -1.613, "standard_error": 0.081, "cells": 126, "mean_from_the_stack_with_no_layer": -1.198}, "r2SCAN": {"vacuum_step_hafnia_less_silica_eV": -0.53, "slab_gap_eV": 4.167, "highest_filled_state_shares": {"O": 0.96, "Si": 0.0, "Hf": 0.04, "Na": 0.0, "La": 0.0}, "lowest_empty_state_shares": {"O": 0.47, "Si": 0.04, "Hf": 0.17, "Na": 0.11, "La": 0.21}, "threshold_shift_V": -0.527, "largest_force_left_eV_per_angstrom": 1.041, "dopants": {"La": {"effective_coordination_number": 6.0, "oxygen_bond_angstrom": 2.449, "share_of_its_oxygens_on_Si": 0.43, "share_of_its_oxygens_on_Hf": 0.63}, "Na": {"effective_coordination_number": 3.94, "oxygen_bond_angstrom": 2.368, "share_of_its_oxygens_on_Si": 0.44, "share_of_its_oxygens_on_Hf": 0.69}}, "Si_O_Si_bridges": 42, "oxygens_on_one_Si": 13, "O_O_bonds": 0}, "structure_from_the_learned_potentials": {"cell_angstrom": [10.5, 10.5, 30.0], "elements": "O Si O O Si O O O Si O O O Si Si O O Si O O Si Si Si O O O O O O O Si Si O O Si O Si Si O Si O O O O O O O Si O O Si O Si O Si O Si O O O Si O O O Si O O Si Si O O O O O O Hf O O Hf O Hf O Hf O O Hf O O O O O O Hf O O Hf Hf O O Hf O Hf O O O O O O Hf Hf Hf O Hf O Hf Hf O Hf O O O O Hf O O O Hf Hf O O Hf O O O Hf O O Hf O O O Hf O O O Na O La La O Na O O Na La La O O O Na O La O La O O Na Na O", "tags": "111010011110011110000000011011011100110100001000111110100110100100001011222122221211212122112121111122112111112221121122112212211222121112221221111111111111111111111111", "positions_angstrom": [[1.792, 9.572, 11.381], [0.445, 10.352, 10.948], [5.995, 6.212, 9.249], [5.727, 4.44, 7.427], [9.012, 1.932, 15.599], [9.86, 3.636, 6.027], [4.069, 10.345, 7.766], [6.916, 6.979, 13.068], [3.827, 1.48, 11.661], [0.789, 5.218, 13.041], [4.558, 2.196, 17.62], [3.89, 1.062, 5.423], [5.192, 7.603, 6.211], [6.286, 2.46, 10.437], [0.742, 4.939, 10.248], [3.231, 5.683, 9.211], [1.622, 6.022, 9.384], [2.062, 2.992, 5.776], [9.553, 6.292, 6.185], [6.739, 4.906, 8.584], [4.602, 10.347, 6.22], [10.162, 10.208, 6.653], [0.714, 2.523, 7.963], [4.682, 3.587, 5.339], [3.867, 2.398, 7.682], [7.83, 7.99, 10.752], [3.063, 7.709, 12.616], [0.279, 1.008, 5.856], [9.076, 2.119, 9.773], [8.594, 8.697, 9.502], [3.622, 2.554, 6.062], [1.521, 7.33, 10.342], [4.555, 0.333, 12.557], [8.255, 7.213, 12.141], [6.201, 0.14, 6.388], [4.479, 6.776, 9.055], [2.689, 8.149, 11.126], [0.924, 1.116, 10.07], [4.22, 1.172, 8.708], [3.471, 1.042, 10.118], [7.399, 4.626, 5.451], [4.439, 8.884, 5.513], [8.222, 4.952, 7.898], [5.248, 6.187, 5.416], [5.785, 1.479, 9.245], [1.017, 6.368, 7.892], [5.783, 4.693, 5.834], [9.318, 7.638, 8.521], [7.508, 1.697, 16.18], [10.456, 4.94, 11.714], [2.331, 1.601, 16.247], [3.963, 1.878, 16.113], [10.015, 0.775, 12.041], [8.778, 4.847, 6.351], [7.458, 1.929, 11.55], [7.301, 9.563, 6.89], [8.658, 9.953, 6.112], [5.058, 2.624, 11.508], [9.74, 3.28, 16.147], [10.303, 7.266, 7.276], [6.8, 3.848, 9.816], [10.142, 0.188, 8.207], [4.367, 7.405, 7.581], [9.103, 2.06, 11.434], [7.586, 9.566, 8.493], [0.325, 8.695, 6.622], [10.347, 1.604, 8.974], [0.586, 2.57, 6.348], [4.77, 0.579, 15.541], [6.732, 8.081, 6.488], [9.788, 9.44, 10.327], [4.027, 7.963, 10.148], [8.776, 9.485, 22.647], [5.277, 6.762, 22.846], [1.778, 8.236, 24.232], [3.221, 5.644, 21.034], [3.519, 1.84, 24.656], [0.024, 0.4, 23.126], [5.27, 4.232, 22.649], [0.024, 5.648, 23.132], [4.325, 3.081, 15.113], [5.279, 8.235, 24.236], [7.668, 4.956, 18.526], [0.376, 8.405, 16.812], [7.025, 0.398, 23.133], [2.681, 6.789, 18.555], [7.023, 1.838, 24.661], [3.908, 3.503, 19.916], [0.027, 9.531, 24.599], [1.775, 6.761, 22.844], [0.588, 8.567, 19.996], [1.554, 9.954, 16.389], [1.774, 1.512, 22.84], [6.811, 9.788, 14.456], [8.771, 2.984, 24.237], [1.957, 7.135, 20.342], [10.356, 0.51, 21.018], [1.814, 10.06, 14.388], [3.976, 7.154, 17.02], [6.684, 2.336, 19.679], [1.771, 2.984, 24.233], [7.03, 9.531, 24.609], [5.764, 7.876, 16.047], [9.346, 3.095, 19.879], [3.526, 7.092, 24.656], [1.148, 10.464, 18.388], [3.698, 0.526, 20.968], [1.686, 10.419, 20.38], [7.274, 6.717, 17.617], [4.829, 1.757, 19.634], [0.023, 1.837, 24.657], [3.525, 5.649, 23.131], [8.776, 6.762, 22.845], [7.584, 7.929, 14.752], [1.994, 3.898, 20.457], [8.774, 1.515, 22.843], [9.767, 8.858, 18.392], [0.366, 5.585, 20.857], [3.529, 9.534, 24.607], [0.028, 7.089, 24.66], [3.271, 9.023, 16.524], [8.925, 5.114, 20.072], [5.282, 9.482, 22.651], [5.275, 1.511, 22.847], [7.308, 5.601, 21.066], [8.778, 8.235, 24.233], [7.024, 5.647, 23.134], [10.147, 0.772, 15.949], [8.796, 2.08, 13.996], [3.524, 0.398, 23.13], [7.014, 4.28, 24.61], [1.781, 9.483, 22.646], [8.756, 0.187, 18.751], [5.271, 2.986, 24.235], [6.053, 7.788, 19.336], [8.133, 8.604, 17.008], [5.254, 9.219, 20.496], [8.765, 4.234, 22.652], [7.029, 7.088, 24.661], [1.771, 4.233, 22.65], [8.431, 1.293, 20.362], [0.017, 4.28, 24.606], [3.52, 4.283, 24.607], [6.869, 0.107, 21.016], [0.9, 7.552, 13.618], [1.373, 4.271, 18.616], [6.345, 1.505, 13.884], [1.028, 1.705, 13.928], [5.068, 10.354, 18.879], [9.21, 4.79, 14.501], [1.733, 1.981, 20.003], [5.334, 5.727, 17.661], [0.91, 6.125, 17.143], [4.155, 9.116, 14.171], [0.35, 2.284, 18.062], [9.139, 7.98, 13.312], [8.012, 6.241, 15.822], [2.584, 2.132, 12.413], [3.391, 4.276, 17.321], [9.078, 6.99, 18.876], [5.36, 5.373, 20.01], [3.305, 8.575, 20.57], [6.527, 10.23, 17.096], [2.965, 6.175, 15.767], [9.092, 5.876, 11.67], [6.623, 3.457, 17.316], [3.117, 4.97, 13.832], [9.848, 3.398, 11.905]]}, "structure_after_r2SCAN": {"cell_angstrom": [10.5, 10.5, 30.0], "elements": "O Si O O Si O O O Si O O O Si Si O O Si O O Si Si Si O O O O O O O Si Si O O Si O Si Si O Si O O O O O O O Si O O Si O Si O Si O Si O O O Si O O O Si O O Si Si O O O O O O Hf O O Hf O Hf O Hf O O Hf O O O O O O Hf O O Hf Hf O O Hf O Hf O O O O O O Hf Hf Hf O Hf O Hf Hf O Hf O O O O Hf O O O Hf Hf O O Hf O O O Hf O O Hf O O O Hf O O O Na O La La O Na O O Na La La O O O Na O La O La O O Na Na O", "tags": "111010011110011110000000011011011100110100001000111110100110100100001011222122221211212122112121111122112111112221121122112212211222121112221221111111111111111111111111", "positions_angstrom": [[1.826, 9.536, 11.317], [0.485, 10.364, 10.934], [5.986, 6.197, 9.254], [5.727, 4.44, 7.427], [8.955, 1.907, 15.035], [9.86, 3.636, 6.027], [4.069, 10.345, 7.766], [6.75, 6.923, 12.869], [3.71, 1.743, 11.527], [0.681, 5.406, 12.906], [4.393, 2.376, 17.4], [3.89, 1.062, 5.423], [5.192, 7.603, 6.211], [6.326, 2.426, 10.347], [0.696, 4.904, 10.176], [3.233, 5.672, 9.209], [1.614, 5.985, 9.365], [2.062, 2.992, 5.776], [9.553, 6.292, 6.185], [6.739, 4.906, 8.584], [4.602, 10.347, 6.22], [10.162, 10.208, 6.653], [0.714, 2.523, 7.963], [4.682, 3.587, 5.339], [3.867, 2.398, 7.682], [7.756, 8.016, 10.664], [3.018, 7.628, 12.542], [0.279, 1.008, 5.856], [9.173, 2.09, 9.925], [8.613, 8.725, 9.491], [3.622, 2.554, 6.062], [1.502, 7.296, 10.308], [4.226, 0.58, 12.536], [8.12, 7.168, 12.01], [6.201, 0.14, 6.388], [4.479, 6.776, 9.055], [2.671, 8.123, 11.063], [0.987, 1.042, 9.978], [4.22, 1.172, 8.708], [3.431, 1.106, 10.07], [7.399, 4.626, 5.451], [4.439, 8.884, 5.513], [8.222, 4.952, 7.898], [5.248, 6.187, 5.416], [5.789, 1.443, 9.183], [1.017, 6.368, 7.892], [5.783, 4.693, 5.834], [9.318, 7.638, 8.521], [7.47, 1.927, 15.728], [10.368, 4.944, 11.618], [2.071, 1.423, 16.328], [3.643, 1.867, 16.035], [10.204, 0.779, 12.08], [8.778, 4.847, 6.351], [7.398, 1.792, 11.423], [7.301, 9.563, 6.89], [8.658, 9.953, 6.112], [5.077, 2.702, 11.39], [9.885, 3.203, 15.354], [10.303, 7.266, 7.276], [6.842, 3.825, 9.775], [10.142, 0.188, 8.207], [4.367, 7.405, 7.581], [9.078, 1.994, 11.697], [7.586, 9.566, 8.493], [0.325, 8.695, 6.622], [10.347, 1.604, 8.974], [0.586, 2.57, 6.348], [4.613, 0.712, 15.407], [6.732, 8.081, 6.488], [9.788, 9.442, 10.361], [4.027, 7.968, 10.119], [8.42, 9.56, 22.253], [4.92, 6.837, 22.452], [1.421, 8.311, 23.838], [2.891, 5.666, 20.646], [3.162, 1.915, 24.261], [-0.333, 0.474, 22.731], [4.914, 4.307, 22.255], [-0.333, 5.723, 22.738], [3.446, 3.038, 14.888], [4.922, 8.31, 23.842], [7.468, 4.969, 18.149], [0.064, 8.37, 16.514], [6.668, 0.473, 22.739], [2.362, 6.79, 18.203], [6.666, 1.912, 24.267], [3.56, 3.387, 19.765], [-0.33, 9.606, 24.205], [1.418, 6.836, 22.45], [0.242, 8.573, 19.707], [1.238, 9.947, 16.087], [1.417, 1.587, 22.446], [6.576, 9.861, 14.218], [8.414, 3.059, 23.842], [1.617, 7.137, 19.967], [10.002, 0.544, 20.65], [1.73, 10.233, 14.164], [3.733, 7.207, 16.756], [6.432, 2.578, 19.437], [1.415, 3.059, 23.839], [6.674, 9.606, 24.215], [5.498, 7.927, 15.755], [9.101, 3.146, 19.556], [3.17, 7.167, 24.261], [0.682, 10.418, 18.073], [3.359, 0.541, 20.598], [1.343, 10.423, 20.03], [6.98, 6.768, 17.375], [4.654, 1.768, 19.434], [-0.333, 1.912, 24.263], [3.168, 5.724, 22.736], [8.419, 6.837, 22.451], [7.338, 7.961, 14.554], [1.636, 3.867, 20.095], [8.417, 1.59, 22.449], [9.478, 8.916, 18.089], [0.036, 5.624, 20.471], [3.172, 9.609, 24.213], [-0.328, 7.164, 24.266], [2.983, 9.058, 16.278], [8.591, 5.178, 19.76], [4.926, 9.557, 22.256], [4.918, 1.586, 22.453], [6.933, 5.684, 20.683], [8.421, 8.31, 23.839], [6.667, 5.722, 22.74], [9.91, 0.694, 15.565], [8.563, 1.904, 13.445], [3.167, 0.473, 22.736], [6.658, 4.355, 24.216], [1.424, 9.558, 22.252], [8.425, 0.3, 18.415], [4.914, 3.061, 23.841], [5.657, 7.823, 18.944], [7.855, 8.657, 16.7], [4.866, 9.25, 20.104], [8.409, 4.309, 22.258], [6.672, 7.163, 24.267], [1.415, 4.308, 22.256], [8.137, 1.406, 20.057], [-0.34, 4.355, 24.212], [3.163, 4.358, 24.213], [6.436, 0.282, 20.596], [0.741, 7.681, 13.376], [1.101, 4.257, 18.229], [6.139, 1.527, 13.603], [1.364, 2.081, 13.885], [4.794, 10.435, 18.501], [9.194, 5.076, 14.264], [1.353, 1.965, 19.61], [5.072, 5.704, 17.324], [0.677, 6.168, 16.767], [3.954, 9.206, 14.039], [0.001, 2.281, 17.703], [8.964, 7.93, 13.211], [7.744, 6.269, 15.593], [2.519, 2.62, 12.074], [3.055, 4.37, 16.85], [8.706, 7.083, 18.64], [5.017, 5.253, 19.654], [2.933, 8.629, 20.154], [6.423, 10.417, 16.832], [2.762, 6.281, 15.447], [8.974, 5.85, 11.515], [6.352, 3.596, 16.916], [2.929, 5.366, 13.376], [9.826, 3.431, 11.977]]}, "run_times": ["melt and quench of 2 cells with the learned potential PET-MAD, 64 runs (168 atoms): 3,001 to 10,819 s each on 4 vCPUs (AMD EPYC, Intel Xeon).", "r²SCAN relaxation, 126 runs (168 atoms): 140 to 1,086 s each on 16 vCPUs (AMD EPYC, Intel Xeon).", "HSE06 single point, 4 runs (168 atoms): 629 to 934 s each on 16 vCPUs (AMD EPYC, Intel Xeon)."]}